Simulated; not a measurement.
{"formula": "La2Pd3CuSb4", "space_group": "P-4m2", "property": "relaxed structure and formation energy", "method": {"name": "r²SCAN", "program": "dft", "known_error": "On compounds other than oxides and halides in our tests, it missed measured formation enthalpies by 0.06 eV per atom and volumes by 1.6% on average. Its competing phases and elements may have used any of our builds. Put on one zero, their energies agreed within 0.13 meV per atom in nine of ten, but about one magnetic run in fifty ended in another state."}, "notes": ["A learned potential took the relaxation's first steps, and DFT finished it. No distortion of lower symmetry was looked for, except any that an order of spins or orbitals brings, so the crystal may be unstable against one.", "The values with spin–orbit coupling rest on a further run, with no atom moved. All the others leave it out.", "The hull is built from a list of measured and predicted phases of these elements, in the same method. Most of those were relaxed by a learned potential and then loosely by DFT, which in a few left the potential's cell as it was.", "In our tests the cohesive energies of 22 transition metals missed by 0.4 eV per atom on average, and a compound carries its elements' errors in proportion.", "The states at the Fermi level are averaged over about 0.1 eV.", "A label such as Pd1 counts that element's sites, in the structure's order.", "Our list of phases has no other structure of this formula, so none was compared."], "structure": {"cell": {"a": 4.623, "c": 10.642}, "sites": [["La", "2g", 0, 0.5, 0.2386], ["Pd", "1a", 0, 0, 0], ["Pd", "2g", 0, 0.5, 0.628], ["Cu", "1b", 0.5, 0.5, 0], ["Sb", "1c", 0.5, 0.5, 0.5], ["Sb", "1d", 0, 0, 0.5], ["Sb", "2g", 0, 0.5, 0.8738]], "relaxed_in": "r²SCAN", "before_relaxation": {"source": "a calculated one from the Alexandria database", "space_group": "P-4m2", "cell": {"a": 4.621, "c": 10.812}, "sites": [["La", "2g", 0, 0.5, 0.2373], ["Pd", "1a", 0, 0, 0], ["Pd", "2g", 0, 0.5, 0.6309], ["Cu", "1b", 0.5, 0.5, 0], ["Sb", "1c", 0.5, 0.5, 0.5], ["Sb", "1d", 0, 0, 0.5], ["Sb", "2g", 0, 0.5, 0.8733]]}}, "values": {"formation_energy_eV_per_atom": -0.863, "energy_above_hull_meV_per_atom": 20, "cohesive_energy_eV_per_atom": 4.29, "band_gap_eV": 0.0, "states_at_fermi_level_per_eV_per_atom": 0.33, "unenhanced_sommerfeld_coefficient_mJ_per_K2_per_mol_of_atoms": 0.78, "density_g_per_cm3": 8.38, "volume_Å3_per_atom": 22.74, "magnetic_order": "none", "formation_energy_with_spin_orbit_eV_per_atom": -0.859, "band_gap_with_spin_orbit_eV": 0.0, "states_at_fermi_level_with_spin_orbit_per_eV_per_atom": 0.34, "dimensions_of_bonding": 3, "is_polar": false, "nearest_neighbours_Å": {"Pd–Sb": 2.62, "Cu–Sb": 2.67, "La–Pd": 3.43}, "neighbours": {"La": "6 Pd (2 at 3.43 and 4 at 3.56 Å), 2 Cu at 3.43 Å and 8 Sb (4 at 3.48 and 4 at 3.62 Å) [1 more Sb at 3.88 Å]", "Pd1": "4 Sb at 2.67 Å, 4 Cu at 3.27 Å and 4 La at 3.43 Å", "Pd2": "5 Sb (1 at 2.62 and 4 at 2.68 Å) and 4 La at 3.56 Å", "Cu": "4 Sb at 2.67 Å, 4 Pd at 3.27 Å and 4 La at 3.43 Å", "Sb1 and Sb2": "4 Pd at 2.68 Å, 4 Sb at 3.27 Å and 4 La at 3.62 Å [distorted cuboctahedron]", "Sb3": "3 Pd (1 at 2.62 and 2 at 2.67 Å), 2 Cu at 2.67 Å and 4 La at 3.48 Å [1 more La at 3.88 Å]"}, "lowest_mixture_of_other_formulas": [{"formula": "LaPd2Sb2", "space_group": "P4/nmm", "share_of_atoms": 0.75, "formation_energy_eV_per_atom": -0.955, "structure_is_from": "the Materials Project"}, {"formula": "LaCuSb2", "space_group": "P4/nmm", "share_of_atoms": 0.2, "formation_energy_eV_per_atom": -0.834, "structure_is_from": "the Materials Project"}, {"formula": "Cu", "share_of_atoms": 0.05}], "energy_above_that_mixture_meV_per_atom": 20}, "notes_on_the_results": {"notes": ["The formation energy is relative to double hcp La, fcc Pd (ferromagnetic in r²SCAN, unlike the real metal; the moments lower that metal by about 10 meV per Pd atom), fcc Cu and rhombohedral Sb.", "No lower state came from starting with parallel spins."]}, "run_times": {"relaxation_and_ground_state": ["The learned potential PET-MAD, first guess at the structure, which DFT may not use (10 atoms): 11 s on 4 vCPUs (AMD EPYC).", "r²SCAN single point, 5 runs (10 atoms): from 16 s (144 k-points, light settings) to 32 s (384 k-points) on 4 vCPUs (AMD EPYC), summing to 1.9 min.", "r²SCAN relaxation (10 atoms, 192 k-points, 5 steps): 14 s on 16 vCPUs (AMD EPYC).", "r²SCAN single point with band energies (10 atoms, 196 k-points, bands at 121 k-points): 18 s on 16 vCPUs (AMD EPYC).", "r²SCAN single point with density of states (10 atoms, 147 k-points, 1,176-point k-mesh for the density of states): 15 s on 16 vCPUs (Intel Xeon).", "r²SCAN+SOC single point with density of states (10 atoms, 147 k-points, 1,176-point k-mesh for the density of states): 47 s on 16 vCPUs (AMD EPYC).", "Together these used 34 vCPU-minutes."]}}